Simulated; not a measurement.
{"formula": "Zn2SnO4", "space_group": "P4_122", "property": "a dopant's or impurity's charge states, levels and formation energy", "of": {"defect": "Pd on Zn's site", "site": ["Zn", "4a", 0, 0.225, 0]}, "series": ["Guests on Zn's site in Zn2SnO4 (P4_122)", "Pd on Zn's site in different crystals"], "results": {"r²SCAN": {"method": {"name": "r²SCAN supercell at one k-point, searched from several starting structures in PBEsol, corrected for its size, and set against HSE06's band edges, with the energies of the states that are stable or nearly so from a larger supercell of 280 atoms", "program": "VASP 6.6.1 for the supercells and the alignment of the band edges, and our DFT code for the host's permittivities, gap in HSE06 and competing phases, with our own scripts for the search, the relaxations and the size correction", "known_error": "As it's run here, against 33 measured levels of 4d and 5d metals on a site (21 in Si or Ge), this method was 0.18 eV off on average, or 14% of the gap (35% at worst), and mostly too high, where guessing mid-gap is 26% off. Any that it didn't find in the gap (5) count as at its edge. That passed our mark. The tests of the method as it's run here weren't blind: the calculation, and our rules for which values count, were refined after results on those cases had been seen, though nothing was fitted to them. Formation energies were checked only for 8 interstitial 3d metals in Si, and were 0.43 eV (16%) from measured ones on average, and mostly too low.", "formation_energies": "They are VASP's, all lowered by 0.08 eV, which is our DFT code's difference from it on single points at a charge of +2, each with its own elements. That is because VASP's PAW files here are lighter."}, "values": {"host_band_gap_in_HSE06_eV": 3.27, "stable_charges": [2, 1, 0], "further_charges_may_be_stable": true, "transition_levels": [{"charges": "+2/+1", "above_valence_band_eV": 1.82, "below_conduction_band_eV": 1.45}, {"charges": "+1/0", "above_valence_band_eV": 2.79, "below_conduction_band_eV": 0.48}], "formation_energy_with_fermi_level_at_valence_band_top_eV": {"+2": -3.06, "+1": -1.25, "0": 1.55}, "formation_energy_with_fermi_level_in_mid_gap_eV": 0.21, "growth_for_these_energies": {"favours_the_defect": "most", "chemical_potentials_from_elements_at_0_K_eV": {"Pd": -0.08, "Zn": -2.18}, "in_equilibrium_with": ["the phases into which the crystal would decompose, in its place", "solid PdO from the Materials Project", "solid ZnO from the Materials Project"]}, "unpaired_electrons": {"+2": 0, "+1": 1, "0": 0}, "capture_of_a_carrier": {"charge_before": 1, "captures": "hole", "zero_phonon_line_eV": 1.82, "relaxation_energy_eV": 1.0, "mean_phonon_energy_meV": 47, "huang_rhys_factor": 21.4, "classical_barrier_to_nonradiative_capture_eV": 0.16, "emission_peak_if_radiative_eV": 0.81, "emission_width_at_300_K_eV": 0.6}}, "bader_charges": {"method": "Bader's partition of r²SCAN's density in our DFT code, on VASP's structures and spins, in units of e. They are usually much smaller than formal charges.", "by_the_cell's_charge": {"+2": {"guest": 1.47, "atom_that_it_replaces": 1.35, "nearest_neighbours": [{"element": "O", "count": 6, "mean_charge": -1.14, "in_the_perfect_crystal": -1.31}]}, "+1": {"guest": 1.23, "atom_that_it_replaces": 1.35, "nearest_neighbours": [{"element": "O", "count": 6, "mean_charge": -1.19, "in_the_perfect_crystal": -1.31}]}, "0": {"guest": 0.88, "atom_that_it_replaces": 1.35, "nearest_neighbours": [{"element": "O", "count": 4, "mean_charge": -1.21, "in_the_perfect_crystal": -1.3}]}}}, "second_code": {"method": "Our DFT code repeated the stable states in r²SCAN as single points on VASP's structures and spins, with its own PAW files and its own energies of the elements. It then searched each for a lower electronic state, with the spin free and the atoms held. The structures, the band edges, any change in a larger supercell and any hydrogen-like estimate are taken from the first calculation, so those aren't checked.", "levels_above_valence_band": {"(+2/+1)": {"VASP_eV": 1.82, "dft_eV": 1.85, "difference_as_percent_of_the_gap": 1.1}, "(+1/0)": {"VASP_eV": 2.79, "dft_eV": 2.82, "difference_as_percent_of_the_gap": 0.8}}, "formation_energy_from_the_elements_in_mid_gap": {"VASP_eV": 2.38, "dft_eV": 2.31, "difference_as_percent": -3.2}, "search_by_charge": {"+2": "It found no state more than 0.05 eV lower.", "+1": "It found no state more than 0.05 eV lower.", "0": "It found no state more than 0.05 eV lower."}}, "g0w0": {"method": "Our DFT code ran G₀W₀ from r²SCAN, without spin–orbit coupling, on the host's own cell, with a k-mesh of 3×3×2, and on the defect's closed shells, with the supercell's 112 sites and one k-point. A closed shell's quasiparticle gives the level with the atoms held, and our own code corrects that for the cell's size, taking its charge as a point. VASP's energy of the relaxation that follows is added where an electron leaves, and subtracted where one arrives. A level that takes several electrons at once is the mean of its steps. These levels weren't converged in the cell's size or checked against measurements, and a d or f level can depend strongly on the functional from which G₀W₀ starts.", "host's_gap_eV": 3.85, "levels": {"(+2/+1)": {"r²SCAN's_level_as_percent_of_HSE06's_gap": 56, "G₀W₀'s_level_above_its_valence_band_eV": 1.91, "as_percent_of_its_gap": 50, "steps": [{"from_charge": 2, "to_charge": 1, "G₀W₀'s_level_with_the_atoms_held_eV": 2.96, "r²SCAN's_relaxation_energy_eV": 1.08, "change_in_a_larger_supercell_eV": 0.03}]}, "(+1/0)": {"r²SCAN's_level_as_percent_of_HSE06's_gap": 85, "doubt": "Our DFT code warned of this quasiparticle, or it mixes several of r²SCAN's orbitals.", "G₀W₀'s_level_above_its_valence_band_eV": 3.07, "as_percent_of_its_gap": 80, "steps": [{"from_charge": 0, "to_charge": 1, "G₀W₀'s_level_with_the_atoms_held_eV": 1.92, "r²SCAN's_relaxation_energy_eV": 1.14, "change_in_a_larger_supercell_eV": 0.01}]}}}}, "HSE06": {"method": {"name": "HSE06 supercell at one k-point, with the atoms relaxed from where r²SCAN left them after a search in PBEsol, and corrected for its size, with r²SCAN's changes of energy in a larger supercell of 280 atoms", "program": "Our DFT code, after the semilocal runs in VASP 6.6.1, with our own scripts for the search, the relaxations and the size correction", "known_error": "As it's run here, against 33 measured levels of 4d and 5d metals on a site (21 in Si or Ge), this method was 0.12 eV off on average, or 10% of the gap (32% at worst), and mostly too high, where guessing mid-gap is 26% off. Any that it didn't find in the gap (6) count as at its edge. That passed our mark. The tests of the method as it's run here weren't blind: the calculation, and our rules for which values count, were refined after results on those cases had been seen, though nothing was fitted to them."}, "values": {"host_band_gap_eV": 3.31, "stable_charges": [2, 1, 0], "transition_levels": [{"charges": "+2/+1", "above_valence_band_eV": 1.67, "below_conduction_band_eV": 1.64}, {"charges": "+1/0", "above_valence_band_eV": 2.59, "below_conduction_band_eV": 0.72}], "capture_of_a_carrier": {"charge_before": 1, "captures": "hole", "zero_phonon_line_eV": 1.67, "relaxation_energy_eV": 1.27, "mean_phonon_energy_meV": 53, "huang_rhys_factor": 24.0, "classical_barrier_to_nonradiative_capture_eV": 0.03, "emission_peak_if_radiative_eV": null, "emission_width_at_300_K_eV": null}}}, "DD-RSH-CAM": {"method": {"name": "DD-RSH-CAM supercell at one k-point, with the atoms relaxed from where r²SCAN left them after a search in PBEsol, and corrected for its size, with r²SCAN's changes of energy in a larger supercell of 280 atoms", "program": "Our DFT code, after the semilocal runs in VASP 6.6.1, with our own scripts for the search, the relaxations and the size correction", "known_error": "As it's run here, against 31 measured levels of 4d and 5d metals on a site (21 in Si or Ge), this method was 0.17 eV off on average, or 13% of the gap (32% at worst), and mostly too high, where guessing mid-gap is 25% off. Any that it didn't find in the gap (6) count as at its edge. That passed our mark. It gave no value for 2 more. The tests of the method as it's run here weren't blind: the calculation, and our rules for which values count, were refined after results on those cases had been seen, though nothing was fitted to them."}, "values": {"host_band_gap_eV": 4.78, "stable_charges": [2, 1, 0], "transition_levels": [{"charges": "+2/+1", "above_valence_band_eV": 2.43, "below_conduction_band_eV": 2.35}, {"charges": "+1/0", "above_valence_band_eV": 3.55, "below_conduction_band_eV": 1.23}], "capture_of_a_carrier": {"charge_before": 1, "captures": "hole", "zero_phonon_line_eV": 2.43, "relaxation_energy_eV": 1.41, "mean_phonon_energy_meV": 55, "huang_rhys_factor": 25.5, "classical_barrier_to_nonradiative_capture_eV": 0.18, "emission_peak_if_radiative_eV": 1.01, "emission_width_at_300_K_eV": 0.74}}}}, "agreement": "The functionals r²SCAN, HSE06 and DD-RSH-CAM agree that this defect can turn positive (a donor level), and that it is stable at a charge of +2, +1 and 0. A level counts here however deep it is, and needn't dope the crystal. Further charges may be stable in r²SCAN. Of the levels that can be compared, (+1/0) differs most: r²SCAN, HSE06 and DD-RSH-CAM put it 85%, 78% and 74% of the way up their gaps, and differ by 11% of the gap. These results aren't independent: the hybrids start from r²SCAN's structures and spins, or from each other's, and try no other charge, and r²SCAN takes HSE06's band edges.", "formation_energy_from_the_elements_in_mid_gap": {"about": "The guest comes from its element at 0 K, and any atom that it replaces returns to its own, so no compound limits their chemical potentials. The Fermi level is in the middle of HSE06's gap, and each method has its own lowest charge there. The elements have r²SCAN's structures and magnetic orders in each method, but for weak moments and moves worth under 0.05 eV, and any change that r²SCAN found in a larger supercell is added in each. Unless it's noted otherwise, the r²SCAN and rev-vdW-DF2 values are VASP's, shifted by our DFT code's difference from it on single points in r²SCAN. The HSE06 value comes from the same code and supercells as its levels, with no dispersion forces. The rev-vdW-DF2 value comes from single points in VASP on r²SCAN's structures and spins, at each charge within 0.5 eV of the lowest in r²SCAN. HSE06's and rev-vdW-DF2's formation energies haven't been checked against measurements. HSE06's value rests on elemental Pd, and a hybrid is poorly suited to a metal with partly filled d bands.", "r²SCAN": {"program": "VASP, shifted towards our DFT code", "charge": 2, "energy_eV": 2.31}, "HSE06": {"program": "our DFT code", "charge": 2, "energy_eV": 2.47, "by_charge_with_fermi_level_at_valence_band_top_eV": {"+2": -0.84, "+1": 0.83, "0": 3.43}}, "rev-vdW-DF2": {"program": "VASP, shifted towards our DFT code", "charge": 2, "energy_eV": 2.04}, "agreement": {"on_the_sign": "they agree", "spread_eV": 0.43, "spread_as_percent_of_the_mean_size": 19}}, "explaining_quantities": {"about": "These are for the first supercell, and the charges that came out stable, except those whose energy is only an estimate. Each functional relaxes from the last one's structure, and stops once it's predicted to gain under 8 meV more (16 in r²SCAN, after its first step), so distances may be a few hundredths of an Å off its own minimum, or still the last one's. One k-point can split bonds that should be equal, by as much as 6% for a soft centre in a narrow gap, and so a splitting of that size doesn't show a real distortion. A guest's move off its site may be false too. Orbitals are Kohn–Sham ones at the supercell's one k-point, which misses the band edges, and count from that functional's own valence-band top with no correction for the cell's charge, so they aren't transition levels. The nearest atoms needn't all be bonded.", "host_band_edges_on_r²SCAN's_structure_with_the_mean_potentials_aligned": {"r²SCAN": {"valence_band_top_eV": 0.0, "conduction_band_bottom_eV": 2.01}, "HSE06": {"valence_band_top_eV": -0.96, "conduction_band_bottom_eV": 2.31}}, "host_static_permittivity_in_r²SCAN_principal_values": [10.9, 10.9, 10.9], "r²SCAN": {"moments_and_shares": "within VASP's atomic spheres", "nearest_atoms_of_the_replaced_atom_Å": {"O": [2.05, 2.05, 2.11, 2.11, 2.22, 2.22]}, "by_charge": {"+2": {"nearest_atoms_Å": {"O": [2.01, 2.02, 2.02, 2.02, 2.03, 2.03]}, "guest_off_its_site_Å": 0.13, "largest_move_of_a_host_atom_Å": 0.12, "the_cell's_moment_μB": 0, "highest_filled_orbital": {"eV": -0.06, "percent_on_the_guest": 0}, "lowest_empty_orbital": {"eV": 1.57, "percent_on_the_guest": 53}}, "+1": {"nearest_atoms_Å": {"O": [2.05, 2.05, 2.06, 2.07, 2.22, 2.26]}, "guest_off_its_site_Å": 0.12, "largest_move_of_a_host_atom_Å": 0.13, "the_cell's_moment_μB": 1, "moment_on_the_guest_μB": 0.6, "highest_filled_orbital": {"eV": 0.9, "percent_on_the_guest": 50}, "lowest_empty_orbital": {"eV": 1.86, "percent_on_the_guest": 56}}, "0": {"nearest_atoms_Å": {"O": [2.07, 2.08, 2.08, 2.08, 2.54, 2.59]}, "guest_off_its_site_Å": 0.13, "largest_move_of_a_host_atom_Å": 0.46, "the_cell's_moment_μB": 0, "highest_filled_orbital": {"eV": 1.71, "percent_on_the_guest": 67}, "lowest_empty_orbital": {"eV": 2.72, "percent_on_the_guest": 7}}}}, "HSE06": {"moments_and_shares": "Hirshfeld's and Voronoi's, in our DFT code", "nearest_atoms_of_the_replaced_atom_Å": {"O": [2.05, 2.05, 2.11, 2.11, 2.22, 2.22]}, "by_charge": {"+2": {"nearest_atoms_Å": {"O": [1.99, 1.99, 2.0, 2.0, 2.01, 2.02]}, "guest_off_its_site_Å": 0.12, "largest_move_of_a_host_atom_Å": 0.14, "the_cell's_moment_μB": 0, "highest_filled_orbital": {"eV": -0.05, "percent_on_the_guest": 0}, "lowest_empty_orbital": {"eV": 3.19, "percent_on_the_guest": 46}}, "+1": {"nearest_atoms_Å": {"O": [2.03, 2.04, 2.05, 2.06, 2.21, 2.26]}, "guest_off_its_site_Å": 0.11, "largest_move_of_a_host_atom_Å": 0.11, "the_cell's_moment_μB": 1, "moment_on_the_guest_μB": 0.61, "highest_filled_orbital": {"eV": 0.95, "percent_on_the_guest": 38}, "lowest_empty_orbital": {"eV": 3.48, "percent_on_the_guest": 50}}, "0": {"nearest_atoms_Å": {"O": [2.06, 2.07, 2.07, 2.07, 2.54, 2.57]}, "guest_off_its_site_Å": 0.12, "largest_move_of_a_host_atom_Å": 0.43, "the_cell's_moment_μB": 0, "highest_filled_orbital": {"eV": 1.71, "percent_on_the_guest": 54}, "lowest_empty_orbital": {"eV": 4.03, "percent_on_the_guest": 1}}}}, "DD-RSH-CAM": {"moments_and_shares": "Hirshfeld's and Voronoi's, in our DFT code", "nearest_atoms_of_the_replaced_atom_Å": {"O": [2.05, 2.05, 2.12, 2.12, 2.22, 2.22]}, "by_charge": {"+2": {"nearest_atoms_Å": {"O": [1.97, 1.97, 1.99, 1.99, 2.0, 2.0]}, "guest_off_its_site_Å": 0.12, "largest_move_of_a_host_atom_Å": 0.16, "the_cell's_moment_μB": 0, "highest_filled_orbital": {"eV": -0.04, "percent_on_the_guest": 0}, "lowest_empty_orbital": {"eV": 5.01, "percent_on_the_guest": 47}}, "+1": {"nearest_atoms_Å": {"O": [2.01, 2.02, 2.03, 2.04, 2.2, 2.25]}, "guest_off_its_site_Å": 0.11, "largest_move_of_a_host_atom_Å": 0.11, "the_cell's_moment_μB": 1, "moment_on_the_guest_μB": 0.67, "highest_filled_orbital": {"eV": 0.87, "percent_on_the_guest": 32}, "lowest_empty_orbital": {"eV": 5.18, "percent_on_the_guest": 50}}, "0": {"nearest_atoms_Å": {"O": [2.04, 2.06, 2.06, 2.07, 2.52, 2.56]}, "guest_off_its_site_Å": 0.11, "largest_move_of_a_host_atom_Å": 0.41, "the_cell's_moment_μB": 0, "highest_filled_orbital": {"eV": 1.79, "percent_on_the_guest": 51}, "lowest_empty_orbital": {"eV": 5.53, "percent_on_the_guest": 0}}}}}, "structure": {"host": {"relaxed_in": "r²SCAN", "relaxed_by": "our DFT code", "cell": {"a": 6.133, "c": 8.615}, "sites": [["Zn", "4a", 0, 0.225, 0], ["Zn", "4c", 0.2538, 0.2538, 0.375], ["Sn", "4b", 0.5, 0.2339, 0], ["O", "8d", 0.0103, 0.2554, 0.7561], ["O", "8d", 0.2574, 0.4776, 0.9901]], "starting_structure": "a calculated one from the Alexandria database"}, "defect_in_r²SCAN": {"supercell_vectors_Å": [[6.133, 6.133, -8.615], [6.133, -6.133, -8.615], [-6.133, 6.133, -8.615]], "the_16_nearest_atoms_from_the_guest_by_charge_Å": {"+2": [["O", -1.48, -1.37, 0.03], ["O", 1.48, -1.37, -0.03], ["O", -0.05, 0.05, 2.02], ["O", 0.05, 0.04, -2.02], ["O", -1.5, 1.37, 0.07], ["O", 1.5, 1.37, -0.07], ["Zn", -1.42, -1.52, 2.2], ["Zn", 1.43, -1.52, -2.2], ["Sn", -1.47, 1.57, 2.19], ["Sn", 1.47, 1.57, -2.2], ["Sn", -3.11, -0.07, 0.01], ["Sn", 3.12, -0.07, -0.01], ["O", -2.91, 0.06, 2.06], ["O", 2.91, 0.07, -2.06], ["Zn", -1.54, -3.09, -1.12], ["Zn", 1.54, -3.09, 1.11]], "+1": [["O", -1.53, -1.37, 0.04], ["O", 0.06, 0.05, -2.05], ["O", -0.07, 0.08, 2.06], ["O", 1.54, 1.38, -0.06], ["O", 1.64, -1.5, -0.06], ["O", -1.67, 1.52, 0.1], ["Zn", 1.41, -1.53, -2.14], ["Zn", -1.41, -1.5, 2.18], ["Sn", 1.46, 1.57, -2.17], ["Sn", -1.48, 1.61, 2.17], ["Sn", -3.1, -0.02, 0.01], ["Sn", 3.11, -0.1, 0.0], ["O", 2.93, 0.08, -2.06], ["O", -2.93, 0.08, 2.08], ["Zn", -1.55, -3.06, -1.09], ["Zn", 1.59, 0.07, 3.24]], "0": [["O", -1.56, -1.35, 0.03], ["O", 0.06, 0.04, -2.07], ["O", -0.09, 0.09, 2.07], ["O", 1.56, 1.37, -0.07], ["O", 1.88, -1.71, -0.15], ["O", -1.94, 1.71, 0.14], ["Zn", 1.39, -1.55, -2.1], ["Zn", -1.41, -1.48, 2.15], ["Sn", 1.46, 1.55, -2.16], ["Sn", -1.49, 1.62, 2.13], ["Sn", -3.1, 0.01, -0.01], ["Sn", 3.1, -0.14, -0.01], ["Zn", -1.56, -3.03, -1.08], ["Zn", 1.56, 0.07, 3.22], ["O", -2.94, 0.08, 2.07], ["O", 2.94, 0.08, -2.07]]}}}, "notes": {"on all the methods": ["Charges from +2 to −2 were calculated, in a supercell of 112 atoms whose images lie 12.2 Å apart. There, at one mean-value k-point, away from Γ, VASP relaxed 87 defect structures with PBEsol, and then, with r²SCAN, the best at each charge that the defect held. A relaxation stops, often at its first step in the second functional, once it is predicted to gain under 4 meV more in the first or 8 meV in the second (16 after its first step), and that gain is counted. One that runs out of steps may have up to 50 meV left. The size correction (after Kumagai and Oba) uses a static permittivity of 10.9. Of the structures in PBEsol, 12 began from random distortions on the reported site, at charges of +2, +1 and 0. Where PBEsol left other forms near the best there, the lowest few were relaxed in r²SCAN too. Last, five in PBEsol began from the best structure of a nearby charge. That stage found no clearly lower state that is counted. Each of two sites of Zn had its own search through the charges. The numbers here are for the site Zn1, on which the defect costs least in r²SCAN, to within 0.1 eV, in mid-gap.", "The levels on the other site are only for information, and are from r²SCAN's energies in the first supercell, counted from HSE06's valence-band top. On Zn2 it costs 1.74 eV more in mid-gap, and has (+2/+1) at 0.00 eV; (+1/0) at 1.79 eV; (0/−1) at 3.16 eV.", "An electron that might trap itself beside it wasn't sought.", "Only the nearest neighbours are listed, so longer bonds may be left out.", "An element's sites are numbered in the order in which the structure lists them.", "Every value leaves out spin–orbit coupling, which in r²SCAN hardly changes the host's gap.", "The host was relaxed with its symmetry kept. On a coarser k-mesh that both codes took, VASP's gap with the supercell's PAW files differs from our DFT code's in HSE06 by −0.052 eV (−1.6%), and in DD-RSH-CAM by −0.070 eV (−1.5%). The conduction-band bottom is set by our DFT code's gap, so depths below it from VASP's cells would change by as much against VASP's own.", "DD-RSH-CAM's share of exact exchange comes from the electronic permittivity in r²SCAN, and wasn't made self-consistent. Fitted to the screening in the random-phase approximation on r²SCAN's bands, its inverse range is 1.46 Å⁻¹.", "The search can still miss a lower structure. In 91 settled defects of a random sample, twelve further random starting structures at each charge that they held lowered the least energy at some Fermi level by over 0.1 eV in 11, in r²SCAN's first supercell. The median of those falls was 0.4 eV (17% of the gap), and the largest 1.9 eV. Counting unstable charges too, 27 of 424 states fell by over 0.1 eV. This record's values include no such further random structures.", "To scale any error here, 0.1 eV is 3.1% of this crystal's gap in HSE06. The tests and other runs of ours that the methods' notes cite mostly used earlier builds of the programs."], "on r²SCAN": ["Aligned by the mean electrostatic potential, HSE06's valence-band top lies 0.96 eV below r²SCAN's, and its conduction-band bottom 0.30 eV above r²SCAN's, whose gap is 2.01 eV with the supercell's settings. Unless it is said below, a deep level stays put while those edges move, so its depth changes by that edge's shift.", "With r²SCAN, VASP also relaxed the states that are stable or nearly so in a larger supercell, of 280 atoms whose images lie 16.2 Å apart, and corrected them likewise. That changed their energies by −0.01 eV at +2, +0.01 eV at +1 and +0.03 eV at 0. The results include those changes, while the structures and the relaxation that follows a capture are the first cell's. Any other charge takes the change of the nearest one that was repeated. Counting from the valence-band top, the first cell alone gave (+2/+1) at 1.79 eV; (+1/0) at 2.78 eV.", "At a charge of 0, it has 4 O at 2.08 Å, where Zn had 6 O at 2.05 to 2.21 Å (of which 2 O are now 2.54 to 2.59 Å away). At a charge of +1, with one unpaired electron and 61% of the atoms' spin on one Pd, it has 6 O at 2.05 to 2.26 Å, where Zn had 6 O at 2.05 to 2.21 Å. At a charge of +2, it has 6 O at 2.02 Å, where Zn had 6 O at 2.05 to 2.21 Å.", "These energies put the crystal 7 meV per atom above its competing phases of other formulas, which is within the functional's error, so it is taken as level with them, which narrows the chemical potentials' range or fixes them.", "At a charge of +1 the defect can capture a hole from the valence-band top, which frees 1.82 eV. The atoms then move, by 1.9 amu^½ Å in mass-weighted distance, and give 1.00 eV to phonons, so the emission peaks at 0.81 eV. Of that relaxation, 0.25 eV is the correction for the cell's size, mostly for the ions' polarisation beyond it. The motion and its forces are only those within the cell. By the forces that set off that motion, the phonons' mean energy is 47 meV, and so the Huang–Rhys factor is 21. That makes the band 0.51 eV wide at half its height in the cold, and 0.60 eV at 300 K. The two states' parabolas cross 0.16 eV up, which is the classical barrier to capture without light. Any error in HSE06's gap passes into these energies. Stiff modes rule the phonons' mean energy, so the Huang–Rhys factor is a lower bound. This isn't the light of a transition within Pd's own d or f shells, which wasn't calculated. The hole is taken from its band's edge, though by this method it first traps itself in this crystal, by 0.42 eV, which would lower the zero-phonon line by as much. In our tests of an earlier version of this method in GaN, emission peaks were 0.15 to 0.9 eV too low, or 4 to 26% of its gap.", "At a charge of +2 and −2 at least one starting structure didn't settle, or moved atoms too far out for this cell, and is left out. Where Pd has a partly filled d or f shell, its levels are less sure, since r²SCAN misplaces such a shell. At a charge of −2 a state with two unpaired electrons lay lowest in PBEsol, but had some of its charge in a band. So the one that was kept, with no unpaired electrons, may be an excited state, and that charge more stable than it seems.", "No formation energy is given at a charge of −2, where the spin that lay lowest in PBEsol had some of its charge in a band, so that the one that was kept may be an excited state.", "O₂ is taken as no richer than at 1000 K and 1 bar, and all else is at 0 K. With the Fermi level less than 1.53 eV above the valence-band top its energy is below zero, so it would form until it had pushed the Fermi level back.", "HSE06 often makes so wide a gap too narrow, by a few tenths of an eV or, in the widest, by over 2 eV, so levels may lie further from one edge or both than is given, and one just inside the true gap may be missed. The edges' error also passes into the formation energies of charged states, and of those with a shallow or localised carrier.", "The chemical potentials rest on energies at 0 K in r²SCAN, by our DFT code, of the elements, the host and any competing phases, each relaxed within its symmetry and searched for lower magnetic states in small cells. Those phases were picked from lists of known and predicted crystals by earlier calculations and learned potentials' estimates, so one may have been missed. Unmeasured cells that seem to be only the host with a little of the guest weren't counted.", "The formation energy depends only on the difference between the two chemical potentials, and other pairs may give the same."], "on HSE06": ["Our DFT code then relaxed the perfect cell and five of the defect's structures in HSE06, on the same lattice. The perfect cell's atoms moved by up to 0.02 Å, which gained 0.13 eV, and the defect's structures were given the same moves beforehand. The valence-band top and the gap of 3.31 eV are HSE06's by our DFT code for the crystal's own cell, whose atoms were relaxed likewise, but on a k-mesh and with its symmetry kept. That widened the gap by 0.04 eV.", "At each structure's end our DFT code searched for a lower electronic state, with the net spin free. The atoms were held in that search, so it can miss a state that is lower only once they have moved. For the states that count it found none more than 0.03 eV lower.", "With r²SCAN, VASP also relaxed the states that are stable or nearly so in a larger supercell, of 280 atoms whose images lie 16.2 Å apart, and corrected them likewise. That changed their energies by −0.01 eV at +2, +0.01 eV at +1 and +0.03 eV at 0. HSE06 wasn't run in that cell, and its energies at those charges are given the same changes. Any other charge takes the change of the nearest one that was repeated.", "As the Fermi level rises through the gap, the defect's charge goes from +2 to +1, then 0. (+2/+1) lies 1.67 eV above the valence-band top and 1.64 eV below the conduction-band bottom. (+1/0) lies 2.59 eV above the valence-band top and 0.72 eV below the conduction-band bottom. No negative state was found to be stable in the gap.", "Counting from the valence-band top, the study from r²SCAN's energies, in HSE06's gap of 3.27 eV on r²SCAN's structure, has (+2/+1) at 1.82 eV; (+1/0) at 2.79 eV.", "At a charge of 0, it has 4 O at 2.07 Å, where Zn had 6 O at 2.05 to 2.21 Å (of which 2 O are now 2.54 to 2.57 Å away). At a charge of +1, with one unpaired electron and 60% of the atoms' spin on one Pd, it has 6 O at 2.03 to 2.26 Å, where Zn had 6 O at 2.05 to 2.21 Å. At a charge of +2, it has 6 O at 1.99 to 2.02 Å, where Zn had 6 O at 2.05 to 2.21 Å.", "The defect's own relaxation in HSE06 gained 0.06 eV at +2, 0.04 eV at +1, 0.03 eV at 0 and 0.04 eV at −2.", "At a charge of +1 the defect can capture a hole from the valence-band top, which frees 1.67 eV. The atoms then move, by 2.0 amu^½ Å in mass-weighted distance, and give 1.27 eV to phonons, so the emission peaks at 0.40 eV. Of that relaxation, 0.29 eV is the correction for the cell's size, mostly for the ions' polarisation beyond it. The motion and its forces are only those within the cell. By the forces that set off that motion, the phonons' mean energy is 53 meV, and so the Huang–Rhys factor is 24. That makes the band 0.61 eV wide at half its height in the cold, and 0.69 eV at 300 K. The two states' parabolas cross 0.03 eV up, which is the classical barrier to capture without light. Any error in HSE06's gap passes into these energies. Stiff modes rule the phonons' mean energy, so the Huang–Rhys factor is a lower bound. This isn't the light of a transition within Pd's own d or f shells, which wasn't calculated. By these energies so much of what the capture frees goes to phonons that it would hardly give light, so its peak and width are only for information. This hybrid's light, as it's calculated here, wasn't checked against measurement.", "At a charge of +2 and −2 at least one starting structure didn't settle, or moved atoms too far out for this cell, and is left out. Where Pd has a partly filled d or f shell, its levels are less sure, since its starting structures and spins come from semilocal functionals, and a hybrid too can misplace such a shell.", "HSE06 often makes so wide a gap too narrow, by a few tenths of an eV or, in the widest, by over 2 eV, so levels may lie further from one edge or both than is given, and one just inside the true gap may be missed."], "on DD-RSH-CAM": ["Our DFT code then relaxed the perfect cell and five of the defect's structures in DD-RSH-CAM, on the same lattice. The perfect cell's atoms moved by up to 0.04 Å, which gained 0.55 eV, and the defect's structures were given the same moves beforehand. The valence-band top and the gap of 4.78 eV are DD-RSH-CAM's by our DFT code for the crystal's own cell, whose atoms were relaxed likewise, but on a k-mesh and with its symmetry kept. That widened the gap by 0.08 eV. DD-RSH-CAM's share of exact exchange falls from 100% at short range to 24% at long range, which is the inverse of the crystal's electronic permittivity, and is half way between at 0.3 Å.", "At each structure's end our DFT code searched for a lower electronic state, with the net spin free. The atoms were held in that search, so it can miss a state that is lower only once they have moved. For the states that count it found none more than 0.03 eV lower.", "With r²SCAN, VASP also relaxed the states that are stable or nearly so in a larger supercell, of 280 atoms whose images lie 16.2 Å apart, and corrected them likewise. That changed their energies by −0.01 eV at +2, +0.01 eV at +1 and +0.03 eV at 0. DD-RSH-CAM wasn't run in that cell, and its energies at those charges are given the same changes. Any other charge takes the change of the nearest one that was repeated.", "As the Fermi level rises through the gap, the defect's charge goes from +2 to +1, then 0. (+2/+1) lies 2.43 eV above the valence-band top and 2.35 eV below the conduction-band bottom. (+1/0) lies 3.55 eV above the valence-band top and 1.23 eV below the conduction-band bottom. No negative state was found to be stable in the gap (though the crossing (0/−2) lies only 0.35 eV inside the conduction band).", "Counting from the valence-band top, the study from r²SCAN's energies, in HSE06's gap of 3.3 eV, has (+2/+1) at 1.82 eV; (+1/0) at 2.79 eV. That puts (+2/+1) 1.46 eV and (+1/0) 0.48 eV below HSE06's conduction-band bottom.", "At a charge of 0, it has 4 O at 2.04 to 2.07 Å, where Zn had 6 O at 2.05 to 2.21 Å (of which 2 O are now 2.52 to 2.56 Å away). At a charge of +1, with one unpaired electron and 66% of the atoms' spin on one Pd, it has 6 O at 2.01 to 2.25 Å, where Zn had 6 O at 2.05 to 2.21 Å. At a charge of +2, it has 6 O at 1.97 to 2.00 Å, where Zn had 6 O at 2.05 to 2.21 Å.", "At a charge of −2 it can rearrange, but the best such structure that was found misses being stable by 0.71 eV where it comes nearest: it has 2 O at 2.00 Å, where Zn had 6 O at 2.05 to 2.21 Å (of which 4 O are now 2.79 to 3.32 Å away), and lies 1.2 Å off the site.", "The defect's own relaxation in DD-RSH-CAM gained 0.13 eV at +2, 0.08 eV at +1, 0.05 eV at 0 and 0.07 eV at −2.", "At a charge of +1 the defect can capture a hole from the valence-band top, which frees 2.43 eV. The atoms then move, by 2.1 amu^½ Å in mass-weighted distance, and give 1.41 eV to phonons, so the emission peaks at 1.01 eV. Of that relaxation, 0.31 eV is the correction for the cell's size, mostly for the ions' polarisation beyond it. The motion and its forces are only those within the cell. By the forces that set off that motion, the phonons' mean energy is 55 meV, and so the Huang–Rhys factor is 25. That makes the band 0.66 eV wide at half its height in the cold, and 0.74 eV at 300 K. The two states' parabolas cross 0.18 eV up, which is the classical barrier to capture without light. Any error in DD-RSH-CAM's gap passes into these energies. Stiff modes rule the phonons' mean energy, so the Huang–Rhys factor is a lower bound. This isn't the light of a transition within Pd's own d or f shells, which wasn't calculated. This hybrid's light, as it's calculated here, wasn't checked against measurement.", "At a charge of +2 and −2 at least one starting structure didn't settle, or moved atoms too far out for this cell, and is left out. Where Pd has a partly filled d or f shell, its levels are less sure, since its starting structures and spins come from semilocal functionals, and a hybrid too can misplace such a shell.", "In our tests on oxides of Zn, Cd or main-group metals, DD-RSH-CAM's gap was usually wider than the measured one, in nine of them by 0.7 eV on average. So this gap may be too wide, and levels may lie nearer one edge or both than is given."]}, "run_times": ["HSE06 single point, with a search for lower states, in our DFT code (112 atoms): 18 s on one H100.", "HSE06 relaxation, with a search for lower states, in our DFT code (112 atoms): 21 s on one H200.", "HSE06 band edges of the host in our DFT code (28 atoms): 30 s on 16 vCPUs (AMD EPYC).", "HSE06 relaxation of the host's own cell in our DFT code (28 atoms): 87 s on 8 vCPUs (AMD EPYC).", "HSE06 band edges of the host in our DFT code (28 atoms): 61 s on 8 vCPUs (AMD EPYC).", "HSE06 relaxation, with a search for lower states, in our DFT code, 5 runs (112 atoms): 627 to 1,225 s each on 16 vCPUs (AMD EPYC, Intel Xeon).", "DD-RSH-CAM single point, with a search for lower states, in our DFT code, 2 runs (112 atoms): 262 to 419 s each on 16 vCPUs (AMD EPYC).", "DD-RSH-CAM relaxation, with a search for lower states, in our DFT code, 6 runs (112 atoms): 544 to 4,476 s each on 16 vCPUs (AMD EPYC, Intel Xeon).", "DD-RSH-CAM band edges of the host in our DFT code (28 atoms): 41 s on 16 vCPUs (AMD EPYC).", "DD-RSH-CAM relaxation of the host's own cell in our DFT code (28 atoms): 169 s on 8 vCPUs (Intel Xeon).", "DD-RSH-CAM band edges of the host in our DFT code (28 atoms): 123 s on 8 vCPUs (AMD EPYC).", "HSE06 single point, with a search for lower states, in our DFT code (112 atoms): 437 s on 16 vCPUs (Intel Xeon).", "HSE06 single point of a reference in our DFT code, 2 runs (1 to 2 atoms): 21 to 28 s each on 8 vCPUs (AMD EPYC).", "r²SCAN single point, with a search for lower states, in our DFT code, 4 runs (112 atoms): 49 to 268 s each on 16 vCPUs (AMD EPYC, Intel Xeon).", "r²SCAN single point of a reference in our DFT code, 2 runs (1 to 2 atoms): 3 to 6 s each on 8 vCPUs (AMD EPYC).", "G₀W₀ of the host in our DFT code (28 atoms): 31 s on 16 vCPUs (AMD EPYC).", "G₀W₀ of a doped supercell in our DFT code, 2 runs (112 atoms): 127 to 160 s each on 16 vCPUs (AMD EPYC)."]}